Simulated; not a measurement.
{"material": "amorphous Si₄₄N₃₂C₂₄ at 2.489 g/cm³", "nominal_atomic_percent": {"C": 24.0, "N": 32.0, "Si": 44.0}, "how_its_cells_were_made": "Learned potentials (NEPs) cooled 6 melts of about 100 atoms (starting temperature 3600 to 4300 K) at 8 to 9.4 K/ps, at the stated density. Of several coolings of each, the amorphous one of lowest energy was annealed by the learned potential PET-MAD. The amorphous ones were 3 from NEP89 and 3 from the NEP fitted to PBEsol. VASP, in r²SCAN+rVV10 without spin, then relaxed each glass's atoms at 0 K. Springs hindered gas molecules from forming while it was hot. The density is an input. So fast a quench leaves far more dangling bonds than a real film has, and the composition may really crystallise or unmix.", "cells": 6, "density": {"method": "It's an input.", "g_per_cm3": 2.49}, "pressure": {"method": "The static pressure at that density, in r²SCAN+rVV10 by our DFT code.", "known_error": "It was within 1.5 GPa of VASP's in 19 films. It depends on the quench, and isn't a prediction of a deposited film's stress.", "gpa": -8.4}, "thermal_conductivity": {"method": "Calculated by the harmonic theory of Allen and Feldman, in r²SCAN+rVV10 without spin, by our plane-wave PAW DFT code. That relaxed each cell's atoms again at its volume, to 0.003 eV/Å, and found its force constants by perturbation theory, at 500 eV and the k-point (¼, ¼, ¼). They were interpolated to 4×4×4 wavevectors, with the long-ranged forces of the Born charges. Those forces are left out in cells 3, 4 and 5, where the filled and empty levels at that k-point, which may be a defect's, lie within 0.5 eV, and the levels there are smeared by 0.05 eV. A mode's diffusivity sums its couplings to the others by the heat flux, and we gave that sum's delta function a Gaussian's standard deviation of 1.6 to 1.8 meV, which is four spacings of the lower half of the modes. The modes have Bose–Einstein statistics, and the structure is frozen at every temperature. Anharmonicity, the long free paths of sound waves, any electrons' heat and a film's interfaces are left out.", "known_error": "It failed its check, and can read far too low. For 17 films of silicon nitride, silicon and carbon at room temperature, it gave a median 0.7 of the measured value, and 0.4 to 1.0 for eight in ten. It told them apart no better than one constant does. Hydrogenated silicon came out at a third of the measured value, and a bulk diamond-like carbon at under a tenth. Three carbon films read 0.8 to 1.5 at room temperature, and 0.4 to 0.9 at 100 K.", "numerical_tests": "In tests on ten networks' cells, more k-points moved the value at 300 K by 1% or less, and the Born charges' forces by up to 3%. Twice the atoms raised silicon's by 11%. VASP's force constants, with our own sum, agreed within about 1% in one cell.", "cautions": ["Some of these results are doubtful; see the notes after them."], "at_300_k_w_per_m_k": 1.14, "its_standard_error_over_the_cells": 0.03, "by_cell_at_300_k_w_per_m_k": {"1": 1.21, "2": 1.19, "3": 1.19, "4": 1.08, "5": 1.05, "6": 1.1}, "thermal_diffusivity_at_300_k_mm2_per_s": 0.609, "by_temperature_w_per_m_k": {"100 K": 0.457, "150 K": 0.718, "200 K": 0.908, "250 K": 1.04, "300 K": 1.14, "400 K": 1.26, "500 K": 1.32, "600 K": 1.36}, "notes_on_the_results": {"cautions": ["In cell 2, halving or doubling the Gaussian changes the value at 300 K by 12%.", "In every cell, halving or doubling the Gaussian changes the value at 100 K by 14 to 25%."]}}, "minimum_thermal_conductivity": {"method": "Cahill and Pohl's formula, for comparison, with the speeds of sound from Voigt's averages of VASP's r²SCAN+rVV10 elastic constants. For those a learned potential proposed how the ions follow a strain.", "known_error": "For 17 films, the value at 300 K was a median 0.75 of the measured one, and 0.55 to 1.5 for eight in ten. It told them apart no better than one constant does.", "longitudinal_and_transverse_speeds_km_per_s": [9.37, 5.75], "at_300_k_w_per_m_k": 1.5, "at_high_temperature_w_per_m_k": 2.1}, "thermodynamics": {"method": "Our harmonic sums over the same r²SCAN+rVV10 modes of our DFT code, at constant volume.", "known_error": "They weren't checked against measurements. They leave out anharmonicity, expansion, the glass transition and the configurational entropy.", "heat_capacity_j_per_g_k": {"100 K": 0.182, "150 K": 0.351, "200 K": 0.508, "250 K": 0.641, "300 K": 0.749, "400 K": 0.906, "500 K": 1.01, "600 K": 1.07}, "vibrational_entropy_at_300_k_j_per_k_and_mole_of_atoms": 11.1, "zero_point_energy_mev_per_atom": 103.0}, "vibrations": {"method": "Our sums over the same harmonic r²SCAN+rVV10 modes and Allen–Feldman diffusivities of our DFT code, with the cells pooled. A participation ratio is 1 where all atoms share a mode's energy equally.", "known_error": "They weren't checked against measurements. In four cells of various glasses, VASP's wavenumbers agreed within about 5 cm⁻¹ (root mean square). So small a cell describes the lowest band poorly, and overstates a localised mode's participation ratio.", "columns": ["per cent of the modes", "their mean diffusivity in mm²/s", "per cent of the conductivity at 300 K", "their mean participation ratio at Γ", "per cent of the infrared intensity at Γ, by the Born charges of cells 1, 2 and 6"], "by_wavenumber_per_cm": {"0 to 100": [0.9, 3.552, 8.7, 0.06, 0.0], "100 to 200": [7.5, 1.097, 21.8, 0.4, 0.5], "200 to 300": [13.0, 0.766, 24.4, 0.47, 0.9], "300 to 400": [15.0, 0.652, 21.6, 0.47, 2.8], "400 to 500": [12.6, 0.482, 11.7, 0.45, 6.0], "500 to 600": [10.5, 0.358, 6.1, 0.39, 8.2], "600 to 700": [9.8, 0.19, 2.5, 0.28, 17.2], "700 to 800": [9.8, 0.155, 1.6, 0.2, 24.2], "800 to 900": [9.0, 0.164, 1.2, 0.18, 19.6], "900 to 1000": [5.9, 0.121, 0.5, 0.12, 8.9], "1000 to 1100": [3.1, 0.067, 0.1, 0.06, 5.8], "1100 to 1200": [0.9, 0.019, 0.0, 0.02, 1.7], "1200 to 1300": [0.7, 0.004, 0.0, 0.02, 0.5], "1300 to 1400": [0.6, 0.001, 0.0, 0.02, 0.4], "1400 to 1500": [0.2, 0.0, 0.0, 0.02, 0.0], "1500 to 1600": [0.1, 0.0, 0.0, 0.02, 0.1], "1600 to 1700": [0.1, 0.007, 0.0, 0.02, 0.5], "1800 to 1900": [0.2, 0.01, 0.0, 0.02, 1.6], "2100 to 2200": [0.2, 0.005, 0.0, 0.02, 1.2], "2200 to 2300": [0.1, 0.0, 0.0, 0.02, 0.0]}}, "dielectric_response": {"method": "Perturbation theory in r²SCAN+rVV10 by our DFT code, on a shifted 2×2×2 mesh, with the ions' part from the harmonic modes at Γ. One soft mode can dominate that part in a cell, so these are medians over cells 1, 2 and 6.", "known_error": "These weren't checked against measurements, and defect levels in a quenched cell's gap can inflate them. In 16 cells the electronic constant was a median 7% above that of a method in VASP, and the static one 11%.", "electronic_dielectric_constant": 5.89, "static_dielectric_constant": 10.1, "mean_born_charges_e": {"C": -1.76, "N": -2.61, "Si": 2.86}}, "run_times": ["r²SCAN+rVV10 relaxation, perturbation theory with a field and Allen–Feldman sums in our DFT code, 3 runs (100 atoms): 554 to 662 s each on 16 vCPUs (AMD EPYC).", "r²SCAN+rVV10 relaxation, perturbation theory and Allen–Feldman sums in our DFT code, 3 runs (100 atoms): 396 to 512 s each on 16 vCPUs (AMD EPYC)."]}